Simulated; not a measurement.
{"formula": "YMgCu", "space_group": "Pnma", "property": "relaxed structure and formation energy", "method": {"name": "r²SCAN", "program": "dft", "known_error": "On alloys and other crystals with few anions or none in our tests, it missed measured formation enthalpies by 0.05 eV per atom and volumes by 1.5% on average. Its competing phases and elements may have used any of our builds. Put on one zero, their energies agreed within 0.13 meV per atom in nine of ten, but about one magnetic run in fifty ended in another state."}, "notes": ["A learned potential took the relaxation's first steps, and DFT finished it. No distortion of lower symmetry was looked for, except any that an order of spins or orbitals brings, so the crystal may be unstable against one.", "The hull is built from a list of measured and predicted phases of these elements, in the same method. Most of those were relaxed by a learned potential and then loosely by DFT, which in a few left the potential's cell as it was.", "In our tests the cohesive energies of 22 transition metals missed by 0.4 eV per atom on average, and a compound carries its elements' errors in proportion.", "The states at the Fermi level are averaged over about 0.1 eV.", "The formation energy is relative to hcp Y (ferromagnetic in r²SCAN, unlike the real metal; the moments lower that metal by about 40 meV per Y atom), hcp Mg and fcc Cu."], "values": {"formation_energy_eV_per_atom": -0.174, "energy_above_hull_meV_per_atom": 31, "cohesive_energy_eV_per_atom": 3.42, "band_gap_eV": 0.0, "states_at_fermi_level_per_eV_per_atom": 0.64, "unenhanced_sommerfeld_coefficient_mJ_per_K2_per_mol_of_atoms": 1.5, "density_g_per_cm3": 4.64, "volume_Å3_per_atom": 21.1, "magnetic_order": "none", "dimensions_of_bonding": 3, "is_polar": false, "nearest_neighbours_Å": {"Mg–Cu": 2.83, "Y–Cu": 2.88}, "neighbours": {"Y": "5 Cu at 2.88 to 3.06 Å, 6 Mg (3 at 3.22, 2 at 3.25 and 1 at 3.33 Å) and 2 Y at 3.68 Å", "Mg": "5 Cu (1 at 2.83, 2 at 3.01 and 2 at 3.43 Å), 2 Mg at 3.06 Å and 6 Y (3 at 3.22, 2 at 3.25 and 1 at 3.33 Å)", "Cu": "5 Mg (1 at 2.83, 2 at 3.01 and 2 at 3.43 Å) and 5 Y at 2.88 to 3.06 Å"}, "shortest_distances_of_other_pairs_Å": {"Cu–Cu": 3.76}, "lowest_mixture_of_other_formulas": [{"formula": "Y2MgCu2", "space_group": "P4/mbm", "share_of_atoms": 0.635, "formation_energy_eV_per_atom": -0.232, "structure_is_from": "the Materials Project"}, {"formula": "Y5Mg13Cu5", "space_group": "Cmcm", "share_of_atoms": 0.365, "formation_energy_eV_per_atom": -0.157, "structure_is_from": "the Materials Project"}], "energy_above_that_mixture_meV_per_atom": 31}, "structure": {"cell": {"a": 6.006, "b": 4.895, "c": 8.613}, "sites": [["Y", "4c", 0.1956, 0.25, 0.0828], ["Mg", "4c", 0.0145, 0.25, 0.7171], ["Cu", "4c", 0.2054, 0.25, 0.4172]], "relaxed_in": "r²SCAN", "before_relaxation": {"source": "a calculated one from the Open Quantum Materials Database", "space_group": "Pnma", "cell": {"a": 6.028, "b": 4.849, "c": 8.66}, "sites": [["Y", "4c", 0.1938, 0.25, 0.0799], ["Mg", "4c", 0.019, 0.25, 0.7169], ["Cu", "4c", 0.2036, 0.25, 0.4115]]}}, "notes_on_the_results": {"notes": ["Another structure of this formula, one from the Materials Project in space group P-62m, lies 29 meV per atom below the crystal. That structure has a formation energy of −0.203 eV per atom and 21.3 Å³ per atom, and is listed with 9 atoms in its primitive cell. On its own mesh of k-points, that structure's gap is zero in r²SCAN. The Materials Project or the COD lists a sample in that space group.", "No lower state came from starting with parallel or opposed spins."]}, "run_times": {"relaxation_and_ground_state": ["The learned potential PET-MAD, first guess at the structure, which DFT may not use (12 atoms): 11 s on 4 vCPUs (AMD EPYC).", "r²SCAN single point, 10 runs (12 atoms): from 14 s (120 k-points, light settings) to 43 s (120 k-points, spin-polarised, light settings) on 4 vCPUs (Intel Xeon), summing to 4.4 min.", "r²SCAN single point, 3 runs (spin-polarised, light settings): from 11 s (12 atoms, 120 k-points) to 37 s (24 atoms, 60 k-points) on 16 vCPUs (Intel Xeon), summing to 71 s.", "r²SCAN relaxation, 2 runs (12 atoms): 11 s (336 k-points, 4 steps) and 15 s (180 k-points, 5 steps) on 16 vCPUs.", "r²SCAN single point with band energies (12 atoms, 180 k-points, bands at 170 k-points): 13 s on 16 vCPUs (Intel Xeon).", "Together these used 48 vCPU-minutes."]}}